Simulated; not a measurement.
{"formula": "Li4InF7", "space_group": "F-43m", "property": "effective masses", "method": {"name": "r²SCAN without spin–orbit coupling or phonons, as the bare bands' conductivity masses, averaged over each edge's carriers at 300 K", "program": "The DFT code and BoltzTraP2 26.3.1", "known_error": "We have no test on bands as narrow as its holes', whose masses depend strongly on the functional, and whose real carriers often hop as small polarons, while in our tests the electrons' masses of 12 semiconductors were 8% off HSE06's."}, "notes": ["The distance to the next band is the least at one k-point, among the states within 0.1 eV of the edge.", "The remaining notes are on the crystal's structure and ground state.", "The gap of a halide in r²SCAN is typically 25 to 35% too narrow, by our tests."], "values": {"electron_mass_mₑ": 0.74, "electron_density_of_states_mass_mₑ": 0.73, "effective_density_of_conduction_states_at_300_K_per_cm3": 1.6e+19, "conduction_bottom_at": "Γ", "distance_to_the_next_conduction_band_eV": 4.0, "hole_mass_mₑ": 13, "hole_density_of_states_mass_mₑ": 24, "effective_density_of_valence_states_at_300_K_per_cm3": 2.9e+21, "valence_top_at": "Γ", "distance_to_the_next_valence_band_eV": 0.0}, "structure": {"cell": {"a": 8.476}, "sites": [["Li", "16e", 0.3741, 0.3741, 0.3741], ["In", "4a", 0, 0, 0], ["F", "4c", 0.25, 0.25, 0.25], ["F", "24f", 0.2465, 0, 0]], "relaxed_in": "r²SCAN", "starting_structure": "a calculated one, made by putting other elements into a structure from the Materials Project or the Crystallography Open Database and relaxing it with the learned potential PET-OMat"}, "ground_state": {"method": "r²SCAN", "program": "dft", "energy_above_hull_meV_per_atom": 18, "magnetic_order": "none"}, "notes_on_the_results": {"notes": ["Three bands meet at the valence top, to within 5 meV."]}, "run_times": {"this_property": ["r²SCAN single point with band energies, 3 runs (12 atoms, 4×4×4 k-mesh): from 8 s (bands at 24 k-points) to 13 s (bands at 82 k-points) on 4 vCPUs (Intel Xeon), summing to 31 s.", "r²SCAN single point with band energies, 2 runs (12 atoms, 4×4×4 k-mesh, bands at 320 k-points): 10 to 18 s each on 16 vCPUs (Intel Xeon).", "BoltzTraP2, band interpolation and Boltzmann transport (12 atoms, 9 bands, 98 irreducible k-points): 6 s on 4 vCPUs (AMD EPYC).", "Together these used 9.9 vCPU-minutes."]}}